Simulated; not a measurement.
{"formula": "Al2SiO4F2", "space_group": "Pnma", "property": "relaxed structure and formation energy", "method": {"name": "r²SCAN", "program": "dft", "known_error": "On oxides and halides in our tests, it missed measured formation enthalpies by 0.07 eV per atom and volumes by 1% on average. Its competing phases and elements may have used one too. Put on one zero, their energies agreed within 0.13 meV per atom in nine of ten, but about one magnetic run in fifty ended in another state."}, "notes": ["A learned potential took the relaxation's first steps, and DFT finished it. No distortion of lower symmetry was looked for, except any that an order of spins or orbitals brings, so the crystal may be unstable against one.", "The hull is built from a list of measured and predicted phases of these elements, in the same method. Most of those were relaxed by a learned potential and then loosely by DFT, which in a few left the potential's cell as it was.", "A label such as O1 counts that element's sites, in the structure's order.", "The formation energy is relative to fcc Al, diamond Si, O₂ molecules and F₂ molecules.", "Our list of phases has no other structure of this formula, so none was compared.", "The gap in r²SCAN is typically 20 to 30% too narrow, by our tests."], "values": {"formation_energy_eV_per_atom": -3.428, "energy_above_hull_meV_per_atom": 0, "cohesive_energy_eV_per_atom": 6.2, "band_gap_eV": 6.93, "gap_is_direct": true, "least_direct_gap_eV": 6.93, "density_g_per_cm3": 3.56, "volume_Å3_per_atom": 9.54, "magnetic_order": "none", "dimensions_of_bonding": 3, "is_polar": false, "nearest_neighbours_Å": {"Si–O": 1.64, "Al–F": 1.79}, "neighbours": {"Al": "2 F at 1.79 and 1.80 Å and 4 O (2 at 1.89 and 2 at 1.90 Å) [AlF₂O₄ octahedron, angles 83 to 101°]", "Si": "4 O (3 at 1.64 and 1 at 1.65 Å) [SiO₄ tetrahedron]", "O1": "1 Si at 1.64 Å and 2 Al at 1.89 Å", "O2": "1 Si at 1.65 Å and 2 Al at 1.90 Å", "O3": "1 Si at 1.64 Å and 2 Al at 1.89 and 1.90 Å", "F": "2 Al at 1.79 and 1.80 Å (145° apart)"}, "shortest_distances_of_other_pairs_Å": {"Al–Al": 2.8, "Al–Si": 3.17}, "lowest_mixture_of_other_formulas": [{"formula": "Al2SiO5", "space_group": "P-1", "share_of_atoms": 0.593, "formation_energy_eV_per_atom": -3.207, "structure_is_from": "the Materials Project"}, {"formula": "AlF3", "space_group": "R-3c", "share_of_atoms": 0.296, "formation_energy_eV_per_atom": -3.87, "structure_is_from": "the Materials Project"}, {"formula": "SiO2", "space_group": "P3_221", "share_of_atoms": 0.111, "formation_energy_eV_per_atom": -3.021, "structure_is_from": "the Materials Project"}], "energy_above_that_mixture_meV_per_atom": -45}, "measured": ["Measured at 293 K: a = 8.802 Å, b = 8.402 Å and c = 4.651 Å (Ivanov et al., Acta Crystallographica B, 1998; COD 2003111). The relaxed volume is 0.2% smaller. In the measured cell, the relaxed fractional coordinates put every atom within 0.01 Å of its measured place.", "The measured heat capacity is 15.96 J/(K·mol of atoms), at 298 K (assessed by Robie and Hemingway, U.S. Geological Survey Bulletin 2131, 1995).", "The measured standard entropy is 11.71 J/(K·mol of atoms), at 298 K (assessed by Robie and Hemingway, U.S. Geological Survey Bulletin 2131, 1995).", "The measured elastic constants include C₁₁ = 344.8 GPa, C₁₂ = 80.3 GPa, C₁₃ = 120.4 GPa, C₃₃ = 278.8 GPa, C₄₄ = 132.9 GPa and C₆₆ = 108.6 GPa, at room temperature, by plate resonance, on a single crystal (quoted by Tennakoon et al., Scientific Reports, 2018). In this crystal's measurements the axes have been renamed where needed, so that they should be the calculated cell's. The papers may name them otherwise.", "Measured: density 3.5 g/cm³ (topaz).", "Measured: density 3.56 g/cm³ (topaz, F end member).", "Measured: density 3.563 g/cm³ (topaz, X-ray).", "Measured: formation enthalpy -3084.5 kJ/mol (topaz, 298.15 K).", "Measured: formation enthalpy -3084.5 kJ/mol, or -3.5521 eV/atom (topaz, 298.15 K).", "Measured: volume 9.55 Å³/atom (293 K, diffraction).", "Measured: volume 9.60 Å³/atom (diffraction)."], "structure": {"cell": {"a": 8.796, "b": 8.392, "c": 4.652}, "sites": [["Al", "8d", 0.1306, 0.0829, 0.0966], ["Si", "4c", 0.4402, 0.25, 0.8976], ["O", "4c", 0.0317, 0.25, 0.296], ["O", "4c", 0.2559, 0.25, 0.9578], ["O", "8d", 0.0108, 0.5922, 0.2107], ["F", "8d", 0.2476, 0.5569, 0.9023]], "relaxed_in": "r²SCAN", "before_relaxation": {"source": "a measured one from the Crystallography Open Database", "space_group": "Pnma", "cell": {"a": 8.802, "b": 8.402, "c": 4.651}, "sites": [["Al", "8d", 0.131, 0.0826, 0.0967], ["Si", "4c", 0.4404, 0.25, 0.8975], ["O", "4c", 0.032, 0.25, 0.2962], ["O", "4c", 0.2561, 0.25, 0.9573], ["O", "8d", 0.0107, 0.5924, 0.2105], ["F", "8d", 0.2474, 0.5568, 0.9019]]}}, "notes_on_the_results": {"notes": ["Through its 4 O and 2 F, Al shares edges with 2 Al, and corners with 2 Al (Al–F–Al 145°) and 4 Si. Through its 4 O, Si shares corners with 8 Al.", "The relaxed crystal is itself among the listed phases, one from the Materials Project, and the Materials Project or the COD lists a sample in its space group.", "No moments survive from a start with parallel spins.", "The band gap is direct, at Γ."]}, "run_times": {"relaxation_and_ground_state": ["The learned potential PET-MAD, first guess at the structure, which DFT may not use (36 atoms): 15 s on 4 vCPUs (AMD EPYC).", "r²SCAN single point, 2 runs (36 atoms): 9 s (45 k-points, spin-polarised) and 9 s (108 k-points) on 16 vCPUs (AMD EPYC).", "r²SCAN relaxation (36 atoms, 45 k-points, 5 steps): 8 s on 16 vCPUs (AMD EPYC).", "r²SCAN single point with band energies (36 atoms, 45 k-points, bands at 52 k-points): 10 s on 16 vCPUs (AMD EPYC).", "r²SCAN single point with band energies (36 atoms, 45 k-points, bands at 4 k-points): 12 s on 4 vCPUs (AMD EPYC).", "Together these used 11 vCPU-minutes."]}}